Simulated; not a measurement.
{"material": "amorphous SiO₂/largely crystalline HfO₂ with an oxide layer of 50% Ca and 50% Mg", "family": "dipole layers between amorphous silica and largely crystalline hafnia", "design": {"dopant": "Mg", "codopant": "Ca", "share": 50}, "added_cations_1e14_per_cm2": {"Ca": 3.63, "Mg": 3.63}, "method": "Learned potentials made this structure. NEP89 quenched the two films, and PET-MAD relaxed them, and then, with every mass set to 25 u, melted the middle of the stack at 5000 K, held it at 3200 K for 4.5 ps, cooled it to 1400 K in 9 ps and then to 100 K, and relaxed it. r²SCAN at 500 eV (PAW, Γ point, dipole correction) then relaxed it for up to 12 steps, towards 0.12 eV/Å. Atoms tagged 0 stayed where the potentials put them, and those tagged 2 moved as one body. The undoped stacks' and crystalline oxides' values were calculated beforehand in the DFT code, with the same PAW files. A threshold shift is the vacuum step of a blank, which is the same stack with a layer of HfO₂, less this stack's.", "check_against_measurements": "This method missed its check: for six elements, differences between mean shifts were 0.32 V off, where 0.25 was allowed and predicting no change gives 0.44. That supports a large change's direction, and not its size. The other quantities are unchecked. No measured shift was compared for Ca.", "limits": "There is no silicon channel, gate metal or fixed charge, and the layer was put at the interface by hand. The potentials have no explicit long-range electrostatics. PET-MAD's energies favour large dipoles more than r²SCAN's do, so it probably exaggerates differences between layers. The slab's free faces can set its gap. The melt's height is fixed by an assumed volume for each oxide, which the added thickness mostly repeats.", "note": "This is one small glass. Its step scatters from glass to glass by 0.6 to 1.2 V, depending on the layer, so only the mean of many is a prediction. A state's shares are as the DFT code divides it among the atoms, and another division would give other shares.", "zero_of_the_shifts": "The blank only adds HfO₂ to HfO₂, which should shift nothing, yet its vacuum step lies 0.26 ± 0.05 V from that of the stack with no layer, for an unknown cause. So the zero of these shifts is unsure by about that much, and those from the blank were mostly more negative than the measured ones.", "threshold_shift_of_all_cells_V": {"mean": -0.598, "standard_error": 0.076, "cells": 128, "mean_from_the_stack_with_no_layer": -0.333}, "r2SCAN": {"vacuum_step_hafnia_less_silica_eV": -1.456, "slab_gap_eV": 3.879, "highest_filled_state_shares": {"Si": 0.03, "O": 0.95, "Hf": 0.0, "Ca": 0.01, "Mg": 0.01}, "lowest_empty_state_shares": {"Si": 0.0, "O": 0.4, "Hf": 0.6, "Ca": 0.0, "Mg": 0.0}, "threshold_shift_V": -0.686, "largest_force_left_eV_per_angstrom": 0.112, "dopants": {"Ca": {"effective_coordination_number": 5.22, "oxygen_bond_angstrom": 2.374, "share_of_its_oxygens_on_Si": 0.81, "share_of_its_oxygens_on_Hf": 0.43}, "Mg": {"effective_coordination_number": 3.95, "oxygen_bond_angstrom": 1.995, "share_of_its_oxygens_on_Si": 0.75, "share_of_its_oxygens_on_Hf": 0.38}}, "Si_O_Si_bridges": 40, "oxygens_on_one_Si": 17, "O_O_bonds": 0}, "structure_from_the_learned_potentials": {"cell_angstrom": [10.5, 10.5, 29.0], "elements": "Si Si O O O Si O Si Si O O Si O O Si O O O O O O Si O O Si Si Si Si O O O Si O O O O Si O Si O O O O O Si O O O Si O O Si O Si O O Si O O O Si O Si O O O O O Si O Si O Hf O Hf O O O O O O O O O Hf Hf Hf Hf O O O O O O O Hf Hf Hf O O O O O Hf Hf O O O O Hf O Hf O O O Hf O Hf Hf O Hf O O Hf O O O O Hf Hf Hf O Hf O O O O O Hf O Hf O O O O Ca Ca O O Mg O Ca Mg O O Mg O Ca Mg O", "tags": "1101001110111000010010110100001001100010000000110111110001011111001110111111111111212121212221121122212222212222121221221212122121211121211112221111111111111111", "positions_angstrom": [[10.296, 4.765, 14.738], [5.653, 7.506, 9.798], [6.332, 1.3, 5.489], [7.99, 2.432, 12.901], [5.314, 8.679, 8.696], [4.929, 1.329, 6.342], [3.19, 9.209, 12.665], [8.546, 5.115, 10.374], [1.885, 2.181, 12.793], [9.841, 3.925, 7.216], [9.61, 3.91, 15.912], [5.721, 4.044, 14.975], [10.092, 4.832, 10.751], [1.359, 10.039, 5.735], [8.41, 9.022, 7.683], [3.289, 8.158, 5.916], [5.456, 6.79, 6.712], [8.762, 6.758, 10.376], [3.045, 9.826, 7.928], [9.927, 9.384, 7.254], [4.41, 6.563, 10.306], [8.284, 3.799, 7.677], [8.436, 8.646, 15.633], [0.737, 1.616, 13.754], [10.483, 0.13, 6.38], [2.239, 9.003, 14.019], [7.74, 1.018, 6.263], [6.879, 6.454, 7.406], [4.402, 2.863, 6.422], [0.426, 1.409, 7.251], [1.364, 3.314, 11.762], [3.821, 6.833, 6.695], [3.861, 0.31, 5.652], [7.322, 10.145, 13.832], [2.392, 10.13, 15.201], [8.003, 7.577, 7.078], [0.567, 2.962, 7.642], [3.082, 6.84, 8.173], [0.935, 4.018, 10.426], [7.867, 2.301, 7.25], [8.279, 9.181, 9.275], [9.19, 0.723, 5.509], [6.716, 6.516, 9.026], [3.444, 5.372, 6.068], [4.472, 10.071, 8.702], [1.948, 3.514, 7.068], [5.798, 9.624, 15.906], [4.211, 10.32, 10.298], [2.856, 9.693, 6.298], [1.327, 4.508, 14.295], [9.383, 4.719, 13.386], [3.354, 5.757, 9.341], [6.546, 8.123, 10.99], [6.966, 9.023, 14.904], [8.104, 3.951, 9.269], [0.556, 2.949, 9.26], [3.469, 4.04, 7.018], [2.458, 1.045, 11.781], [7.447, 10.14, 7.045], [6.371, 7.536, 14.519], [7.959, 4.005, 12.968], [2.787, 7.572, 14.66], [2.75, 3.93, 14.968], [6.068, 4.749, 16.403], [3.98, 4.497, 8.523], [5.157, 0.792, 7.876], [2.038, 5.197, 10.077], [0.692, 8.848, 13.617], [3.747, 0.063, 11.875], [7.414, 4.981, 6.982], [8.163, 8.289, 10.652], [9.01, 8.849, 11.858], [6.163, 3.88, 18.227], [9.469, 7.476, 19.691], [7.715, 1.15, 19.373], [10.221, 6.342, 15.136], [0.682, 2.454, 17.781], [3.076, 2.839, 13.689], [2.569, 2.661, 16.066], [5.871, 0.176, 19.499], [5.926, 8.009, 19.878], [2.401, 2.668, 19.793], [2.446, 9.594, 23.503], [5.777, 5.477, 19.357], [2.444, 2.91, 21.977], [2.302, 3.795, 17.93], [5.943, 8.159, 21.983], [9.397, 9.776, 17.086], [4.194, 6.756, 21.497], [9.456, 2.64, 19.809], [9.445, 9.591, 23.508], [7.694, 9.278, 21.69], [2.443, 1.534, 23.45], [2.546, 5.063, 16.342], [2.718, 5.469, 19.137], [4.196, 0.245, 23.075], [2.52, 9.3, 18.106], [9.452, 3.601, 17.903], [2.444, 6.785, 23.452], [0.694, 9.278, 21.687], [0.697, 6.757, 21.496], [1.131, 7.727, 17.583], [0.694, 4.028, 21.684], [5.944, 2.911, 21.977], [7.695, 0.244, 23.076], [2.442, 4.343, 23.504], [7.693, 6.758, 21.497], [2.44, 7.984, 19.833], [4.193, 1.507, 21.493], [7.695, 5.494, 23.076], [0.697, 1.506, 21.492], [9.444, 2.91, 21.977], [8.09, 5.097, 18.283], [5.946, 4.339, 23.506], [7.662, 2.532, 17.857], [4.194, 5.494, 23.078], [7.696, 1.506, 21.493], [5.854, 9.299, 17.922], [0.695, 5.494, 23.075], [9.445, 6.781, 23.45], [0.7, 1.175, 19.376], [4.195, 4.028, 21.689], [0.391, 4.961, 18.38], [9.444, 8.16, 21.981], [2.48, 0.125, 19.652], [4.198, 9.281, 21.686], [9.444, 1.53, 23.446], [9.681, 0.604, 15.811], [2.446, 8.161, 21.98], [4.189, 1.408, 19.365], [0.695, 0.245, 23.073], [7.605, 10.363, 17.74], [4.204, 6.746, 19.414], [0.909, 10.388, 17.628], [5.944, 9.588, 23.511], [6.007, 2.646, 19.892], [9.445, 4.341, 23.504], [4.294, 3.042, 18.041], [7.567, 6.738, 19.346], [5.75, 2.466, 14.932], [0.832, 6.67, 19.281], [5.946, 1.528, 23.444], [7.695, 4.028, 21.687], [5.942, 6.78, 23.452], [9.491, 0.089, 19.295], [10.132, 7.145, 12.752], [4.236, 0.884, 15.333], [7.559, 4.779, 11.594], [4.273, 4.782, 14.576], [1.53, 6.714, 15.914], [4.159, 7.972, 17.814], [7.859, 6.358, 15.901], [4.56, 6.842, 14.501], [4.858, 0.675, 12.819], [7.145, 7.666, 17.684], [6.512, 1.334, 13.418], [6.896, 4.67, 14.035], [9.546, 0.085, 13.455], [1.071, 1.204, 15.718], [4.077, 0.133, 17.682]]}, "structure_after_r2SCAN": {"cell_angstrom": [10.5, 10.5, 29.0], "elements": "Si Si O O O Si O Si Si O O Si O O Si O O O O O O Si O O Si Si Si Si O O O Si O O O O Si O Si O O O O O Si O O O Si O O Si O Si O O Si O O O Si O Si O O O O O Si O Si O Hf O Hf O O O O O O O O O Hf Hf Hf Hf O O O O O O O Hf Hf Hf O O O O O Hf Hf O O O O Hf O Hf O O O Hf O Hf Hf O Hf O O Hf O O O O Hf Hf Hf O Hf O O O O O Hf O Hf O O O O Ca Ca O O Mg O Ca Mg O O Mg O Ca Mg O", "tags": "1101001110111000010010110100001001100010000000110111110001011111001110111111111111212121212221121122212222212222121221221212122121211121211112221111111111111111", "positions_angstrom": [[10.399, 4.727, 14.713], [5.67, 7.512, 9.801], [6.332, 1.3, 5.489], [8.074, 2.413, 12.842], [5.314, 8.679, 8.696], [4.929, 1.329, 6.342], [3.316, 9.149, 12.636], [8.58, 5.107, 10.361], [1.951, 2.14, 12.777], [9.841, 3.925, 7.216], [9.683, 3.903, 15.893], [5.824, 3.975, 14.971], [10.123, 4.815, 10.76], [1.359, 10.039, 5.735], [8.41, 9.022, 7.683], [3.289, 8.158, 5.916], [5.456, 6.79, 6.712], [8.798, 6.74, 10.298], [3.045, 9.826, 7.928], [9.927, 9.384, 7.254], [4.422, 6.57, 10.306], [8.284, 3.799, 7.677], [8.554, 8.576, 15.621], [0.815, 1.571, 13.748], [10.483, 0.13, 6.38], [2.365, 8.93, 13.98], [7.74, 1.018, 6.263], [6.879, 6.454, 7.406], [4.402, 2.863, 6.422], [0.426, 1.409, 7.251], [1.42, 3.266, 11.739], [3.821, 6.833, 6.695], [3.861, 0.31, 5.652], [7.446, 10.09, 13.814], [2.503, 10.066, 15.152], [8.003, 7.577, 7.078], [0.567, 2.962, 7.642], [3.082, 6.84, 8.173], [0.966, 4.003, 10.429], [7.867, 2.301, 7.25], [8.279, 9.181, 9.275], [9.19, 0.723, 5.509], [6.716, 6.516, 9.026], [3.444, 5.372, 6.068], [4.472, 10.071, 8.702], [1.948, 3.514, 7.068], [5.937, 9.566, 15.891], [4.25, 10.329, 10.289], [2.856, 9.693, 6.298], [1.42, 4.423, 14.281], [9.475, 4.684, 13.369], [3.367, 5.762, 9.345], [6.587, 8.103, 10.989], [7.093, 8.96, 14.88], [8.104, 3.951, 9.269], [0.556, 2.949, 9.26], [3.469, 4.04, 7.018], [2.52, 0.984, 11.795], [7.447, 10.14, 7.045], [6.492, 7.477, 14.497], [8.045, 3.982, 12.948], [2.928, 7.511, 14.632], [2.857, 3.862, 14.941], [6.161, 4.681, 16.399], [3.98, 4.497, 8.523], [5.157, 0.792, 7.876], [2.055, 5.201, 10.093], [0.823, 8.76, 13.565], [3.829, 0.031, 11.874], [7.414, 4.981, 6.982], [8.201, 8.259, 10.634], [9.082, 8.778, 11.838], [6.294, 3.805, 18.216], [9.6, 7.39, 19.668], [7.842, 1.07, 19.343], [10.356, 6.306, 15.096], [0.804, 2.377, 17.729], [3.163, 2.787, 13.65], [2.703, 2.59, 16.035], [5.992, 0.101, 19.475], [6.053, 7.936, 19.848], [2.516, 2.588, 19.761], [2.578, 9.496, 23.476], [5.901, 5.404, 19.336], [2.575, 2.811, 21.95], [2.427, 3.723, 17.902], [6.075, 8.06, 21.956], [9.534, 9.703, 17.059], [4.326, 6.657, 21.47], [9.591, 2.554, 19.781], [9.577, 9.492, 23.481], [7.825, 9.179, 21.663], [2.575, 1.435, 23.423], [2.651, 4.995, 16.312], [2.85, 5.404, 19.08], [4.328, 0.146, 23.048], [2.648, 9.231, 18.086], [9.576, 3.524, 17.872], [2.576, 6.686, 23.426], [0.826, 9.179, 21.66], [0.829, 6.658, 21.469], [1.243, 7.657, 17.557], [0.826, 3.929, 21.658], [6.076, 2.812, 21.95], [7.827, 0.145, 23.049], [2.573, 4.244, 23.477], [7.824, 6.659, 21.47], [2.569, 7.905, 19.81], [4.325, 1.408, 21.466], [7.826, 5.395, 23.049], [0.828, 1.407, 21.465], [9.576, 2.811, 21.95], [8.213, 5.011, 18.274], [6.077, 4.24, 23.479], [7.789, 2.448, 17.833], [4.325, 5.395, 23.051], [7.827, 1.407, 21.466], [5.982, 9.224, 17.898], [0.827, 5.395, 23.048], [9.576, 6.682, 23.423], [0.831, 1.108, 19.343], [4.326, 3.93, 21.662], [0.508, 4.874, 18.38], [9.576, 8.061, 21.954], [2.612, 0.047, 19.632], [4.329, 9.182, 21.659], [9.576, 1.431, 23.419], [9.795, 0.535, 15.796], [2.577, 8.062, 21.953], [4.319, 1.328, 19.334], [0.827, 0.146, 23.046], [7.741, 10.265, 17.74], [4.334, 6.67, 19.387], [1.047, 10.317, 17.6], [6.075, 9.489, 23.484], [6.144, 2.562, 19.868], [9.577, 4.242, 23.477], [4.422, 2.965, 18.03], [7.692, 6.661, 19.31], [5.872, 2.399, 14.926], [0.963, 6.591, 19.252], [6.077, 1.43, 23.418], [7.827, 3.93, 21.66], [6.073, 6.681, 23.425], [9.63, 0.015, 19.259], [10.238, 7.084, 12.689], [4.354, 0.813, 15.317], [7.618, 4.798, 11.609], [4.382, 4.705, 14.557], [1.659, 6.66, 15.88], [4.284, 7.892, 17.785], [7.979, 6.28, 15.866], [4.693, 6.762, 14.462], [4.948, 0.644, 12.811], [7.261, 7.573, 17.65], [6.631, 1.277, 13.387], [6.999, 4.622, 14.046], [9.669, -0.002, 13.432], [1.189, 1.133, 15.691], [4.2, 0.059, 17.656]]}, "run_times": ["melt and quench of 2 cells with the learned potential PET-MAD, 64 runs (160 atoms): 2,110 to 10,808 s each on 4 vCPUs (AMD EPYC, Intel Xeon).", "r²SCAN relaxation, 128 runs (160 atoms): 82 to 822 s each on 16 vCPUs (AMD EPYC, Intel Xeon).", "HSE06 single point, 4 runs (160 atoms): 378 to 899 s each on 16 vCPUs (AMD EPYC, Intel Xeon)."]}